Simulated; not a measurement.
{"formula": "K2LaCeS4", "space_group": "P2/m", "property": "refractive index and optical absorption", "method": {"name": "r²SCAN+rVV10 by independent particles, moved to HSE06's gap, without excitons, local fields, phonons or spin–orbit coupling", "program": "dft", "known_error": "We have no test on magnets, and in our tests on 54 other crystals with direct gaps over 1.2 eV, it missed the refractive index measured below the gap by 3% on average."}, "notes": ["Spin–orbit coupling, which is left out, splits a partly filled f shell, and may change the gap and this spectrum markedly.", "The onsets share the error of HSE06's gap. We have no test on such magnets, and in our tests on 44 magnetic insulators of 3d metals HSE06 missed the measured gap by 0.7 eV on average.", "Coordinates of k are in the reciprocal axes of the conventional cell.", "The remaining notes are on the crystal's structure and ground state.", "r²SCAN leaves the 4f electron of trivalent Ce at the Fermi level, which can make an insulator a metal. A partly filled 4f shell has several states in r²SCAN, and a calculation can end in one that is up to 0.1 eV per atom above the lowest.", "r²SCAN+rVV10 can choose the wrong magnetic order, or give one to a crystal that really has none."], "caution": "Some of these results are doubtful; see the notes after them.", "values": {"refractive_index_at_long_wavelengths": 1.99, "electronic_permittivity": 3.98, "refractive_index_at_589_nm": 2.05, "refractive_index_at_589_nm_by_polarisation": {"perpendicular to the ab plane": 1.97, "along b": 2.08, "along a": 2.08}, "birefringence_at_long_wavelengths": 0.099, "birefringence_at_589_nm": 0.114, "abbe_number": 25, "onset_of_direct_absorption_at_1_per_μm_eV": 3.09, "onset_above_band_gap_eV": 0.08, "onset_of_direct_absorption_at_10_per_μm_eV": 5.4, "direct_absorption_at_589_nm_per_μm": 0, "efficiency_of_an_ideal_solar_cell_0.5_μm_thick_by_direct_absorption_percent": 2.8}, "structure": {"cell": {"a": 7.353, "b": 4.248, "c": 7.655, "beta": 108.7}, "sites": [["K", "1a", 0, 0, 0], ["K", "1e", 0.5, 0.5, 0], ["La", "1f", 0, 0.5, 0.5], ["Ce", "1g", 0.5, 0, 0.5], ["S", "2m", 0.2396, 0, 0.7116], ["S", "2n", 0.2655, 0.5, 0.2893]], "relaxed_in": "r²SCAN+rVV10", "starting_structure": "a calculated one from the Alexandria database"}, "ground_state": {"method": "r²SCAN+rVV10", "program": "dft", "energy_above_hull_meV_per_atom": 0, "magnetic_order": "ferromagnetic", "kind_of_order_is_decided_in_this_method": false}, "notes_on_the_results": {"notes": ["Every transition is moved up by 2.15 eV, which makes the least direct gap 3.01 eV, as in HSE06. That is also its band gap.", "The transition across r²SCAN+rVV10's least direct gap, at the zone-boundary point k = (0.5, 0.5, −0.5), is weak: its Kane energy 2|p|²/m is 0.05 eV, as a mean over polarisations. That is summed over the 2 transitions within about 0.03 eV of the lowest. The first transition at that point whose mean Kane energy is 1 eV or more lies 2.31 eV higher.", "Some polarisation reaches 1 per μm at 3.05 eV, but from 4.75 to 5.30 eV none does, and only at 5.33 eV do they all. The first polarisation lies at 35° from a and the last at 35° from c, 39° apart. In between, the strongest absorption falls back to 0.23 per μm, at 5.00 eV.", "Up to 10 eV, the mean ε₂, smoothed by 0.1 eV, has peaks of 0.20 at 3.2 eV, 5.4 at 6.2 eV and 7.3 at 8.9 eV.", "Sunlight (AM1.5G) offers 1.8 mA/cm² above the band gap of 3.01 eV, of which a film 500 nm thick on a mirror, with no reflection at its front, absorbs 1.1. With only the radiative loss of a perfect absorber with that gap, a film's efficiency would be 2.8%. That is as uncertain as the absorption near the edge.", "The shift exceeds the gap that it corrects, so the strength of the absorption near the edge is uncertain. Where that absorption is strong, the index is uncertain too, even at long wavelengths. In a magnet one shift for all transitions is crude, and those within an ion's own shell, which colour many such crystals, are missing. r²SCAN+rVV10 misplaces the f levels of La and Ce, so the transitions from or to them are unreliable.", "A weaker band lies below the main absorption, and the onset at 1 per μm may be either's.", "The remaining notes are on the crystal's structure and ground state.", "The magnetic order is undecided, since the lowest states are too close to rank with confidence.", "The gap depends on the order: in r²SCAN+rVV10 and on the same k-points, another state, with opposed spins and no net moment, has a gap that is 0.07 eV wider.", "Beside the open 4f shell of trivalent Ce, the gap in r²SCAN+rVV10 usually opens at the 4f levels, and one of this size was typically a third of HSE06's in our tests."]}, "run_times": {"this_property": ["HSE06 single point with band energies (8 atoms, 45 k-points, bands at 8 k-points, spin-polarised): 4.9 min on 16 vCPUs (AMD EPYC).", "r²SCAN+rVV10 single point with independent-particle optics, 2 runs (8 atoms, 180 k-points, spin-polarised): 43 s (1 k-point for the optics, 37 empty bands) and 2.9 min (65 empty bands, k·p interpolation between the k-points) on 16 vCPUs (AMD EPYC).", "Together these used 2.3 vCPU-hours."]}}